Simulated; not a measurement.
{"formula": "La5PdAg2", "space_group": "Pbam", "property": "optical response and colour of a metal", "method": {"name": "r²SCAN", "program": "dft", "known_error": "In our tests on 21 metals, its reflectance near 633 nm missed the measured one by 4 percentage points in the median, but by 19 to 28 in copper, TiN and AuAl₂, and in an earlier test by 38 in VN."}, "notes": ["The spectrum is that of independent particles, without local fields or spin–orbit coupling. The free electrons' damping isn't calculated, but taken as 0.1 eV. The transitions between bands are smeared by 0.1 eV, and their lifetimes, which would smooth peaks and dips, are left out.", "A reflectance is a flat surface's at normal incidence, and the colour is that of its mirror reflection in daylight. They and ε are means over polarisations. The film is free-standing and has that mean ε, and the sunlight is AM1.5G. The sphere is far smaller than the wavelength, and a value for a range is a mean over photon energy.", "r²SCAN puts the filled d bands of Ag too high, so any transitions from them begin too low, in a true metal by some tenths of an eV. r²SCAN misplaces the f levels of La, so the transitions from or to them are unreliable.", "The lowest plasmon is taken as the first energy at which ε₁ rises through zero with an ε₂ under 2, or under 5 if that zero is sharp. The strongest peak of energy loss can lie far higher. Over 8 eV ε₁ often grazes zero, so the plasmon can be many eV wide, and another zero could have counted. Its energy hasn't been tested against measurement."], "values": {"unscreened_plasma_energy_of_free_electrons_eV": 2.16, "least_unscreened_plasma_energy_over_polarisations_eV": 1.83, "polarisation_of_plasmon_and_onset": "along c", "lowest_plasmon_eV": 10.78, "interband_onset_eV": null, "reflectance_percent": {"450 nm": 47, "550 nm": 60, "633 nm": 64, "650 nm": 64}, "permittivity_at_633_nm": {"ε1": -9.2, "ε2": 18}, "interband_ε2": {"0.5 eV": 76, "0.75 eV": 57, "1 eV": 45, "1.25 eV": 34, "1.5 eV": 26, "2 eV": 17, "3 eV": 9.3, "5 eV": 5.9}, "plasmonic_quality_−ε1/ε2_at_633_nm": 0.53, "colour_CIELAB": {"L*": 82, "a*": 0, "b*": 12, "C*": 12}, "sunlight_absorbed_by_an_opaque_piece_percent": 38, "daylight_through_a_10_nm_film_percent": 32, "width_of_hyperbolic_range_eV": 0.0, "absorption_of_a_small_sphere_in_water_um2_per_um3": {"400 to 700 nm": 23, "700 to 1350 nm": 4.8}, "mean_interband_ε2_from_800_to_2500_nm": 45}, "structure": {"cell": {"a": 7.173, "b": 12.477, "c": 5.321}, "sites": [["La", "2a", 0, 0, 0], ["La", "4g", 0.1627, 0.2962, 0], ["La", "4h", 0.1647, 0.6001, 0.5], ["Pd", "2c", 0, 0.5, 0], ["Ag", "4h", 0.0967, 0.8565, 0.5]], "relaxed_in": "r²SCAN", "starting_structure": "a calculated one from the Alexandria database"}, "ground_state": {"method": "r²SCAN", "program": "dft", "energy_above_hull_meV_per_atom": 49, "magnetic_order": "none"}, "notes_on_the_results": {"notes": ["The free electrons' plasma energy is 2.16 eV (1.8 along a, 2.1 along b and 2.5 along c). The plasmon is given for light polarised along c, where the crystal conducts best. With the transitions between bands, the lowest plasmon lies at 10.78 eV, where that polarisation's ε₁ rises through zero and ε₂, with the free electrons' part, is 0.66.", "For light polarised along c, the ε₂ of the transitions between bands is already over 1 at 0.3 eV, the lowest energy that is looked at, so no onset is given. A clear window, in which it stays under 1 just above the plasmon, is looked for only where the plasmon lies under 5 eV.", "At 633 nm, depending on the polarisation, it reflects 63% along a, 66% along b and 62% along c, a contrast of 4 points.", "The absorption of a small sphere of it in water has no strong, clear peak between 0.5 and 5 eV, but rises to 81 μm² per μm³ by 5 eV. The sphere's plasmon needs ε₁ near −3.5 and a small ε₂.", "From 0.3 eV, the lowest energy that is looked at, to 1.02 eV, ε₁ is negative for one polarisation and positive for another. But to count as hyperbolic it has to be larger in size than ε₂ in both, and no such range is 0.05 eV wide. Within that stretch it comes nearest at 0.72 eV, where ε is 7.0 + 57i along a, 4.8 + 65i along b and −9.8 + 53i along c."]}, "run_times": {"this_property": ["r²SCAN single point with independent-particle optics (16 atoms, 126 k-points, 63-point k-mesh for the optics, 373 bands, k·p interpolation between the k-points): 2.5 min on 16 vCPUs (Intel Xeon)."]}}